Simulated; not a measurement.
{"formula": "La2BiSb4", "space_group": "P-4m2", "property": "Bader charges", "method": {"name": "r²SCAN+rVV10, with Bader's analysis of the density", "program": "our DFT code", "known_error": "In our tests on over 100 crystals, our DFT code's and VASP's mean charges of an element differed by 0.01 e in the median, and by about 0.3 e at most, in perchlorates, where our DFT code's match a calculation with all the electrons."}, "notes": ["Sites are numbered by element in the order of the structure's list, and are given only where an element's atoms differ by 0.05 e or more.", "A Bader charge is not an oxidation state: in a salt it's usually smaller, and in an alloy it also counts how the atoms share the space.", "Our own script averages the atoms' charges, and gives any maximum of the density on a bond between two like atoms of a non-metal or metalloid to those atoms.", "Electrons between the atoms, as in an electride, count as an atom's unless the density has a maximum there.", "The values leave out spin–orbit coupling."], "structure": {"cell": {"a": 4.405, "c": 11.685}, "sites": [["La", "2g", 0, 0.5, 0.2835], ["Bi", "1a", 0, 0, 0], ["Sb", "1c", 0.5, 0.5, 0.5], ["Sb", "1d", 0, 0, 0.5], ["Sb", "2g", 0, 0.5, 0.8105]], "relaxed_in": "r²SCAN+rVV10", "starting_structure": "a calculated one from the Alexandria database"}, "values": {"mean_charges_e": {"La": 1.48, "Bi": 0.15, "Sb": -0.78}, "charges_of_unlike_sites_e": {"Sb1": -0.6, "Sb2": -0.61, "Sb3": -0.95}, "mean_basin_volumes_Å3": {"La": 23.9, "Bi": 37.4, "Sb": 35.4}}, "ground_state": {"method": "r²SCAN+rVV10", "program": "our DFT code", "energy_above_hull_meV_per_atom": 84, "magnetic_order": "none"}, "run_times": {"this_property": ["Our DFT code, r²SCAN+rVV10 single point with Bader charges (7 atoms, 384 k-points): 20 s on 4 vCPUs (AMD EPYC)."]}}